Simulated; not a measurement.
{"formula": "YCo6P4", "space_group": "P-6m2", "property": "orbital make-up of the electronic states", "method": {"name": "r²SCAN, with Löwdin's projections of the states", "program": "our DFT code", "known_error": "In our tests on 61 crystals, our DFT code and VASP agreed within 0.05 eV on a centre and 1 point on a share nine times in ten, but another choice of orbitals often changes a share by 10 to 60% of itself, and typically moves a centre by 0.1 eV, or by 0.3 for an early metal's d and 0.7 for a metal's p."}, "notes": ["Our DFT code projects the states on free atoms' orbitals, made orthogonal by Löwdin's method, and our own script averages over energy, so counts and shares are approximate.", "A shell's centre is the mean energy of the middle 80% of its filled states, over all its element's atoms, and its marks are the means around their 10% and 90% points. Its count includes its share of the bonds, so a formally empty shell has one too.", "Energies are from the Fermi level, and states are counted down to −12 eV, or −17 for Y 4d and P 3p. A shell may have gaps between its marks, so its centre is a mean and needn't be a level. Weight in a distant band can pull a mark far out, and the centre too.", "Densities of states are of both spins, and are converged to about 5%, except beside narrow peaks and in dips. Those at the Fermi level are averaged over about 0.1 eV, so beside a steep edge they take in its tail.", "The rest of the states lies in shells that aren't named, such as most elements' outer s, or in no orbital, as between the atoms. Most metals' empty p shells aren't projected on, so their neighbours' counts and shares take in part of that weight.", "The d shell of Y is wide enough to take in part of the neighbours' states, so its weight in the filled states and at the Fermi level can be too high.", "The remaining notes are on the crystal's structure and ground state.", "r²SCAN puts the magnetic metals Cr, Fe and Co too low in energy beside many of their compounds, so one that has been made can seem unstable, most of all where that element is among its competing phases.", "r²SCAN can give a metal moments that are too large, or that the real one lacks, and can choose the wrong order."], "values": {"filled_shells": {"Y 4d": {"electrons_per_atom": 2.5, "centre_eV": -4.04, "lower_mark_eV": null, "upper_mark_eV": -1.0}, "Co 3d": {"electrons_per_atom": 7.9, "centre_eV": -2.32, "lower_mark_eV": -4.8, "upper_mark_eV": -0.9}, "P 3p": {"electrons_per_atom": 3.7, "centre_eV": -5.44, "lower_mark_eV": -7.7, "upper_mark_eV": -2.3}}, "states_at_the_fermi_level_per_eV_per_atom": 0.31, "mean_states_per_eV_per_atom_in_ranges_from_the_fermi_level": {"−1.5 to 0 eV": 0.94, "−0.3 to 0 eV": 0.35, "0 to 0.3 eV": 0.22, "0 to 1.5 eV": 0.54}, "shares_at_the_fermi_level_percent": {"Co 3d": 73, "P 3p": 16, "Y 4d": 5, "the rest": 6}, "states_at_the_fermi_level_per_eV_per_atom_of_its_element": {"Y 4d": 0.17, "Co 3d": 0.42, "P 3p": 0.14}}, "structure": {"cell": {"a": 6.495, "c": 3.528}, "sites": [["Y", "1a", 0, 0, 0], ["Co", "3j", 0.533, 0.467, 0], ["Co", "3k", 0.203, 0.797, 0.5], ["P", "1c", "1/3", "2/3", 0], ["P", "3k", 0.8098, 0.1902, 0.5]], "relaxed_in": "r²SCAN", "starting_structure": "a calculated one from the Alexandria database"}, "ground_state": {"method": "r²SCAN", "program": "our DFT code", "energy_above_hull_meV_per_atom": 33, "magnetic_order": "antiferromagnetic"}, "notes_on_the_results": {"notes": ["Part of Y 4d lies far down, among the s bands, which pull its lower mark down to −10.6 eV, so that isn't given as a value.", "Within 1.5 eV of the Fermi level the density of states, per eV and atom and averaged over about 0.1 eV, is highest (1.83) at the lower end of that range. Within 1.5 eV of the Fermi level it is lowest (0.18) at +0.15 eV."]}, "run_times": {"this_property": ["Our DFT code, r²SCAN single point with density of states (22 atoms, 240 k-points, 1,140-point k-mesh for the density of states, spin-polarised): 6.9 min on 16 vCPUs (AMD EPYC)."]}}